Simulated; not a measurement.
{"formula": "Ca2MgAg4Zn3", "space_group": "P-4m2", "property": "plasma frequency and Fermi velocity", "method": {"name": "r²SCAN", "program": "The DFT code and BoltzTraP2 26.3.1", "known_error": "In our tests on 28 metals, its plasma frequencies missed the measured ones by 13% in the median and were mostly too high, most of all in the magnets Fe and FeSn, at 1.7 and 2.6 times the measured."}, "notes": ["BoltzTraP2 interpolated the bands from 1632 irreducible k-points. The sums over the Fermi surface are at 300 K, without spin–orbit coupling. The plasma frequency is Drude's, unscreened. All electrons are taken to have one mean free path λ, which isn't calculated. Correlations that make electrons heavier are left out."], "structure": {"cell": {"a": 4.232, "c": 11.619}, "sites": [["Ca", "2g", 0, 0.5, 0.2597], ["Mg", "1a", 0, 0, 0], ["Ag", "1c", 0.5, 0.5, 0.5], ["Ag", "1d", 0, 0, 0.5], ["Ag", "2g", 0, 0.5, 0.8525], ["Zn", "1b", 0.5, 0.5, 0], ["Zn", "2g", 0, 0.5, 0.6333]], "relaxed_in": "r²SCAN", "starting_structure": "a calculated one from the Alexandria database"}, "values": {"plasma_frequency_eV": 5.88, "rms_fermi_velocity_1e5_m_per_s": 7.88, "resistivity_times_mean_free_path_1e-16_ohm_m2": 12.0, "lowest_plasma_frequency_eV": 5.65, "highest_plasma_frequency_eV": 5.99, "resistivity_times_mean_free_path_along_best_axis_1e-16_ohm_m2": 11.5, "resistivity_times_mean_free_path_along_worst_axis_1e-16_ohm_m2": 13.1}, "ground_state": {"method": "r²SCAN", "program": "dft", "energy_above_hull_meV_per_atom": 53, "magnetic_order": "none"}, "notes_on_the_results": {"notes": ["The plasma frequency is 5.99 eV in the ab plane and 5.65 along c, with a root mean square of 5.88. On their own k-mesh, these sums have 0.44 states per eV and atom at the Fermi level.", "The resistivity times λ is 11.5 × 10⁻¹⁶ Ω m² in the ab plane and 13.1 along c, with a harmonic mean of 12.0."]}, "run_times": {"this_property": ["r²SCAN single point with band energies (10 atoms, 256 k-points, bands at 50 k-points): 27 s on 4 vCPUs (Intel Xeon).", "r²SCAN single point with band energies, 9 runs (10 atoms, 256 k-points): from 14 s (bands at 105 k-points) to 71 s (bands at 320 k-points) on 16 vCPUs, summing to 5.0 min.", "BoltzTraP2, band interpolation and Boltzmann transport, 5 runs (10 atoms, 10 bands): from 12 s (105 irreducible k-points) to 35 s (1,632 irreducible k-points) on 4 vCPUs (AMD EPYC), summing to 90 s.", "Together these used 88 vCPU-minutes."]}}